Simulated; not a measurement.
{"formula": "InSbTe3", "space_group": "P2_1/m", "property": "plasma frequency and Fermi velocity", "method": {"name": "r²SCAN+rVV10", "program": "The DFT code and BoltzTraP2 26.3.1", "known_error": "In our tests on 28 metals, its plasma frequencies missed the measured ones by 13% in the median and were mostly too high, most of all in the magnets Fe and FeSn, at 1.7 and 2.6 times the measured."}, "notes": ["BoltzTraP2 interpolated the bands from 1298 irreducible k-points. The sums over the Fermi surface are at 300 K, without spin–orbit coupling. The plasma frequency is Drude's, unscreened. All electrons are taken to have one mean free path λ, which isn't calculated. Correlations that make electrons heavier are left out."], "caution": "Some of these results are doubtful; see the notes after them.", "structure": {"cell": {"a": 7.307, "b": 4.265, "c": 10.374, "beta": 89.34}, "sites": [["In", "2e", 0.0833, 0.25, 0.1871], ["Sb", "2e", 0.4122, 0.25, 0.8083], ["Te", "2e", 0.0808, 0.25, 0.6554], ["Te", "2e", 0.4186, 0.25, 0.3479], ["Te", "2e", 0.7631, 0.25, -0.0044]], "relaxed_in": "r²SCAN+rVV10", "starting_structure": "a calculated one from the Alexandria database"}, "values": {"plasma_frequency_eV": 0.74, "rms_fermi_velocity_1e5_m_per_s": 2.89, "resistivity_times_mean_free_path_1e-16_ohm_m2": 295, "lowest_plasma_frequency_eV": 0.57, "highest_plasma_frequency_eV": 0.82, "resistivity_times_mean_free_path_along_best_axis_1e-16_ohm_m2": 255, "resistivity_times_mean_free_path_along_worst_axis_1e-16_ohm_m2": 427}, "ground_state": {"method": "r²SCAN+rVV10", "program": "dft", "energy_above_hull_meV_per_atom": 13, "magnetic_order": "none"}, "notes_on_the_results": {"notes": ["The plasma frequency is 0.82 eV along b, 0.80 at 12° from a and 0.57 at 12° from the normal to the ab plane, with a root mean square of 0.74.", "The resistivity times λ is 255 × 10⁻¹⁶ Ω m² at 27° from a, 256 along b and 427 at 27° from the normal to the ab plane, with a harmonic mean of 295.", "In this method it has few carriers, whose number rests on a slight overlap of the bands, so these figures are only rough.", "The remaining notes are on the crystal's structure and ground state.", "The crystal's relaxation moved far from the starting structure.", "The ground state's bands, in r²SCAN+rVV10, touch or overlap only slightly, and that functional can close a real gap."]}, "run_times": {"this_property": ["r²SCAN+rVV10 single point with band energies, 7 runs (10 atoms, 144 k-points): from 12 s (bands at 72 k-points) to 51 s (bands at 1,298 k-points) on 16 vCPUs (AMD EPYC), summing to 2.7 min.", "BoltzTraP2, band interpolation and Boltzmann transport, 4 runs (10 atoms, 4 bands): from 2 s (186 irreducible k-points) to 8 s (1,298 irreducible k-points) on 4 vCPUs (Intel Xeon), summing to 16 s.", "Together these used 44 vCPU-minutes."]}}